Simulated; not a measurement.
{"formula": "Al2TiCl8", "space_group": "P2_1/c", "property": "magnetic ordering temperature, exchange couplings and magnons", "method": {"name": "r²SCAN+U+rVV10 (U = 1.4 eV on Ti) fit to collinear orders' energies, with a classical Monte Carlo", "program": "The DFT code and UppASD 6.0.2", "known_error": "On oxides and fluorides with a U it was mostly too low, and came within a quarter of the measured ordering temperature for 7 of 9 in our first test but only 1 of 11 in a second, where it gave 0.1 to 2 times the measured one, and it was far too high for a ferromagnetic iodide."}, "notes": ["These values belong to the calculated collinear order, which may well not be the real one, and another order would have others.", "The couplings are from the energies of collinear orders, with the relaxed crystal held. 13 runs were made, in cells of up to 44 atoms. The k-meshes have 8 to 16 points.", "The model leaves out anisotropy, which can hold a collinear order against a small gain.", "The Curie–Weiss temperature is much rougher than an ordering temperature, and can have the wrong sign where couplings compete.", "A coupling's neighbours are the number of such pairs that an atom of its first site has, on average.", "With the same couplings, quantum spins S would have mean-field and Curie–Weiss temperatures (S + 1)/S times as large as these classical ones.", "With a U the couplings and magnons may still be too strong. Classical spins order too low, which can hide that in the temperature.", "The remaining notes are on the crystal's structure and ground state.", "In our tests on five chlorides and bromides, the gap in r²SCAN with a U was up to 1.5 eV too narrow.", "r²SCAN+U+rVV10 can choose the wrong magnetic order, or give one to a crystal that really has none."], "values": {"neel_temperature_K": null, "mean_field_temperature_K": 4.0, "curie_weiss_temperature_K": -4.0, "model_keeps_the_order": false, "magnon_bandwidth_meV": null, "mean_spins_with_what_they_induce_μB": {"Ti": 2.0}, "chief_couplings": [{"pair": "Ti–Ti", "distance_Å": 5.98, "neighbours": 2, "spins": "opposed", "J_meV": -0.51}, {"pair": "Ti–Ti", "distance_Å": 7.34, "neighbours": 4, "spins": "half opposed", "J_meV": 0.0}, {"pair": "Ti–Ti", "distance_Å": 7.57, "neighbours": 2, "spins": "opposed", "J_meV": -0.01}, {"pair": "Ti–Ti", "distance_Å": 9.23, "neighbours": 4, "spins": "half opposed", "J_meV": 0.0}]}, "structure": {"cell": {"a": 5.976, "b": 7.565, "c": 12.585, "beta": 93.39}, "sites": [["Al", "4e", 0.3885, 0.2416, 0.4094], ["Ti", "2a", 0, 0, 0], ["Cl", "4e", 0.2433, 0.0193, 0.839], ["Cl", "4e", 0.2682, 0.2421, 0.0691], ["Cl", "4e", 0.2479, 0.7492, 0.5861], ["Cl", "4e", 0.2735, 0.0113, 0.3315]], "relaxed_in": "r²SCAN+U+rVV10 (U = 1.4 eV on Ti)", "starting_structure": "a calculated one from the Materials Project"}, "ground_state": {"method": "r²SCAN+U+rVV10", "program": "dft", "energy_above_hull_meV_per_atom": 21, "magnetic_order": "antiferromagnetic"}, "notes_on_the_results": {"notes": ["They are fitted to E = −Σ J e·e over pairs of unit vectors, so a positive J favours parallel spins. There are 4 couplings, out to 9.2 Å, which take in those of longer bonds. The fit misses the energies by 0.00 meV per spin, where those energies span 1.0 meV per spin.", "All of one atom's couplings add up to: Ti +1.02 meV. In such a sum each counts as positive where it favours this order. In the model, parallel spins lie 1.0 meV per spin above this order, with the structure held.", "Cooling periodic samples in UppASD finds nothing that counts as another order, but minimising the model's energy in our own scripts finds a coplanar state, such as a spiral, under 0.01 meV per spin below this order. That gain is 0.1% of that state's energy. In that state the Ti–Ti pairs at 7.34 Å that are parallel in this order have a mean cosine of −0.23, and the Ti–Ti pairs at 7.34 Å that are opposed in this order have a mean cosine of −0.23.", "In a classical Monte Carlo (UppASD) a sample that wasn't shaped for the lower state orders at 0.35 K, against 4.0 K in mean field. Since that state isn't the collinear order that was calculated, only the mean-field figure, which is nearly the same for both, is given as a value. Its couplings of over a twentieth of the strongest join the spins only into chains. The Monte Carlo's figure then rests on what little holds the order together, and on the shape of the sample that was simulated, so it isn't given as a value. Whether and where the real crystal orders would also depend on quantum fluctuations and on the anisotropy, which is left out."]}, "run_times": {"this_property": ["r²SCAN+U+rVV10 single point, 13 runs (spin-polarised): from 10 s (22 atoms, 16 k-points) to 31 s (44 atoms, 12 k-points) on 16 vCPUs, summing to 4.0 min.", "UppASD, classical Heisenberg Monte Carlo temperature scan with the model's ground state and spin waves (4 spins and 24 couplings per cell, supercells of some thousands of spins): 59 s on 16 vCPUs (AMD EPYC).", "Together these used 80 vCPU-minutes."]}}